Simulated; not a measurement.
{"formula": "Li2AgP4O12", "space_group": "P-1", "property": "electric field gradients and quadrupole couplings", "method": {"name": "r²SCAN", "program": "dft", "known_error": "In our tests on 74 crystals, none a known magnet or with a U, 83 quadrupole couplings lay typically 10% from the measured ones, but small ones can be far off, and in four salts with nearly degenerate d orbitals Fe's Mössbauer splittings were mostly 1.6 to 3 times too large."}, "notes": ["The gradients are for atoms at rest. Vzz is the tensor's principal value of largest size. A coupling is the size of eQVzz/h, for the isotope's tabulated quadrupole moment Q (Stone, IAEA, INDC(NDS)-0833, 2021). A site's number counts its element's sites in the structure's order.", "The gradients are those of the magnetic state, whose order, uneven filling of the orbitals or slight distortion can give a site a gradient or an asymmetry that the structure's symmetry forbids. Where it makes a site's atoms differ, the largest is given. An NQR line leaves out the hyperfine field of that order, which would split it.", "The remaining notes are on the crystal's structure and ground state.", "r²SCAN can choose the wrong magnetic order, or give one to a crystal that really has none."], "caution": "The crystal's structure or ground state is in some doubt; see the notes after the results.", "structure": {"cell": {"a": 5.177, "b": 7.131, "c": 7.178, "alpha": 107.04, "beta": 94.04, "gamma": 108.88}, "sites": [["Li", "2i", 0.3449, 0.2833, 0.44], ["Ag", "1a", 0, 0, 0], ["P", "2i", 0.1418, 0.5805, 0.7734], ["P", "2i", 0.335, 0.7898, 0.2039], ["O", "2i", 0.0406, 0.6499, 0.2327], ["O", "2i", 0.0406, 0.2898, 0.2157], ["O", "2i", 0.304, 0.9953, 0.2086], ["O", "2i", 0.3024, 0.5571, 0.612], ["O", "2i", 0.3523, 0.6677, 0.9805], ["O", "2i", 0.4276, 0.1963, 0.6617]], "relaxed_in": "r²SCAN", "starting_structure": "a guess, made by putting other elements into another crystal's structure, and relaxing or resizing it with learned potentials"}, "values": {"sites": {"Li": {"Vzz_1e21_V_per_m2": 0.084, "asymmetry": 0.69, "Vzz_axis": "at 31° to its shortest bond (to O)", "isotope": "7Li", "quadrupole_coupling_size_MHz": 0.081, "highest_NQR_line_MHz": 0.044}, "Ag": {"Vzz_1e21_V_per_m2": 1.02, "asymmetry": 0.55}, "P1": {"Vzz_1e21_V_per_m2": -7.78, "asymmetry": 0.49}, "P2": {"Vzz_1e21_V_per_m2": -7.71, "asymmetry": 0.65}, "O1": {"Vzz_1e21_V_per_m2": 14.4, "asymmetry": 0.16, "isotope": "17O", "quadrupole_coupling_size_MHz": 8.93, "highest_NQR_line_MHz": 2.66}, "O2": {"Vzz_1e21_V_per_m2": 9.66, "asymmetry": 0.51, "isotope": "17O", "quadrupole_coupling_size_MHz": 5.98, "highest_NQR_line_MHz": 1.72}, "O3": {"Vzz_1e21_V_per_m2": 8.99, "asymmetry": 0.73, "isotope": "17O", "quadrupole_coupling_size_MHz": 5.56, "highest_NQR_line_MHz": 1.54}, "O4": {"Vzz_1e21_V_per_m2": 8.49, "asymmetry": 0.08, "isotope": "17O", "quadrupole_coupling_size_MHz": 5.25, "highest_NQR_line_MHz": 1.57}, "O5": {"Vzz_1e21_V_per_m2": 13.5, "asymmetry": 0.37, "isotope": "17O", "quadrupole_coupling_size_MHz": 8.36, "highest_NQR_line_MHz": 2.45}, "O6": {"Vzz_1e21_V_per_m2": 7.85, "asymmetry": 0.1, "isotope": "17O", "quadrupole_coupling_size_MHz": 4.86, "highest_NQR_line_MHz": 1.45}}}, "ground_state": {"method": "r²SCAN", "program": "dft", "energy_above_hull_meV_per_atom": 0, "magnetic_order": "antiferromagnetic"}, "notes_on_the_results": {"notes": ["The remaining notes are on the crystal's structure and ground state.", "Without a U, the gap in r²SCAN of a compound with moments on an open d shell can be several times too narrow."]}, "run_times": {"this_property": ["r²SCAN single point with electric field gradients (38 atoms, 105 k-points, spin-polarised): 53 s on 16 vCPUs (AMD EPYC)."]}}